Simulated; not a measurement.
{"formula": "La2Ni3ZnP4", "space_group": "P-4m2", "property": "optical response and colour of a metal", "method": {"name": "r²SCAN", "program": "dft", "known_error": "In our tests on 21 metals, its reflectance near 633 nm missed the measured one by 4 percentage points in the median, but by 19 to 28 in copper, TiN and AuAl₂, and in an earlier test by 38 in VN."}, "notes": ["The spectrum is that of independent particles, without local fields or spin–orbit coupling. The free electrons' damping isn't calculated, but taken as 0.1 eV. The transitions between bands are smeared by 0.1 eV, and their lifetimes, which would smooth peaks and dips, are left out.", "A reflectance is a flat surface's at normal incidence, and the colour is that of its mirror reflection in daylight. They and ε are means over polarisations. The film is free-standing and has that mean ε, and the sunlight is AM1.5G. The sphere is far smaller than the wavelength, and a value for a range is a mean over photon energy.", "r²SCAN misplaces the f levels of La, so the transitions from or to them are unreliable.", "The lowest plasmon is taken as the first energy at which ε₁ rises through zero with an ε₂ under 2, or under 5 if that zero is sharp. The strongest peak of energy loss can lie far higher. Over 8 eV ε₁ often grazes zero, so the plasmon can be many eV wide, and another zero could have counted. Its energy hasn't been tested against measurement."], "structure": {"cell": {"a": 4.133, "c": 9.374}, "sites": [["La", "2g", 0, 0.5, 0.2588], ["Ni", "1a", 0, 0, 0], ["Ni", "2g", 0, 0.5, 0.6054], ["Zn", "1b", 0.5, 0.5, 0], ["P", "1c", 0.5, 0.5, 0.5], ["P", "1d", 0, 0, 0.5], ["P", "2g", 0, 0.5, 0.8612]], "relaxed_in": "r²SCAN", "starting_structure": "a calculated one from the Alexandria database"}, "values": {"unscreened_plasma_energy_of_free_electrons_eV": 2.92, "least_unscreened_plasma_energy_over_polarisations_eV": 2.58, "polarisation_of_plasmon_and_onset": "across c", "lowest_plasmon_eV": 16.46, "interband_onset_eV": null, "reflectance_percent": {"450 nm": 46, "550 nm": 46, "633 nm": 47, "650 nm": 47}, "permittivity_at_633_nm": {"ε1": 6.0, "ε2": 17}, "interband_ε2": {"0.5 eV": 57, "0.75 eV": 38, "1 eV": 23, "1.25 eV": 16, "1.5 eV": 14, "2 eV": 17, "3 eV": 14, "5 eV": 12}, "colour_CIELAB": {"L*": 73, "a*": 1, "b*": 0, "C*": 1}, "sunlight_absorbed_by_an_opaque_piece_percent": 50, "daylight_through_a_10_nm_film_percent": 28, "width_of_hyperbolic_range_eV": 0.0, "absorption_of_a_small_sphere_in_water_um2_per_um3": {"400 to 700 nm": 14, "700 to 1350 nm": 6.6}, "mean_interband_ε2_from_800_to_2500_nm": 27}, "ground_state": {"method": "r²SCAN", "program": "dft", "energy_above_hull_meV_per_atom": 45, "magnetic_order": "none"}, "notes_on_the_results": {"notes": ["The free electrons' plasma energy is 2.92 eV (3.1 across c and 2.6 along c). The plasmon is given for light polarised across c, where the crystal conducts best. That polarisation's ε₁ first rises through zero at 1.39 eV, but with an ε₂ of 14 that is too damped to count as a plasmon. The lowest zero that is sharp, or has little loss, is the plasmon at 16.46 eV.", "For light polarised across c, the ε₂ of the transitions between bands is already over 1 at 0.3 eV, the lowest energy that is looked at, so no onset is given. A clear window, in which it stays under 1 just above the plasmon, is looked for only where the plasmon lies under 5 eV.", "The absorption of a small sphere of it in water has no strong, clear peak between 0.5 and 5 eV, but rises to 41 μm² per μm³ by 5 eV. The sphere's plasmon needs ε₁ near −3.5 and a small ε₂.", "From 5.04 eV to 6.05 eV, ε₁ is negative for one polarisation and positive for another, and that is the widest of several such stretches. But to count as hyperbolic it has to be larger in size than ε₂ in both, and no such range is 0.05 eV wide. Within that stretch it comes nearest at 5.32 eV, where ε is −1.4 + 10i across c and 2.0 + 7.7i along c."]}, "run_times": {"this_property": ["r²SCAN single point with independent-particle optics (10 atoms, 384 k-points, 192-point k-mesh for the optics, 143 bands, k·p interpolation between the k-points): 96 s on 4 vCPUs (AMD EPYC)."]}}